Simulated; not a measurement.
{"defect": "a vacancy of O", "place": "1.6 Å from the electrode's outer plane at interface 1", "stack": "monoclinic HfO₂(010) between Mo(110) electrodes", "series": ["A vacancy of O (3-fold in the interior), in a stack of monoclinic HfO₂(010) between Mo(110) electrodes, by its depth", "A vacancy of O at the interface, for monoclinic HfO₂ between electrodes, by the electrode", "A vacancy of O (4-fold in the interior), in a stack of monoclinic HfO₂(010) between Mo(110) electrodes, by its depth"], "model": "The clean cell has 243 atoms and an area of 107 Å², with sides of 10.6 and 10.2 Å. It repeats the electrode and the oxide with no vacuum, so it's a shorted capacitor with two interfaces, whose outer planes of metal are 21.0 Å apart. The electrode is 5 atomic planes of bcc Mo(110). It's strained by +2.5% and −1.0% in the plane, to fit the oxide, which has r²SCAN's lattice. The oxide has its exact formula, with no further oxygen for the electrode. From interface 1 to 2, its planes of 8 cations have 8, 16, 16, 16, 16, 16, 16 and 8 O atoms before, between and after them. The learned potential PET-MAD annealed its faces from 2200 K, with springs that kept the electrode whole and the layers from mixing. r²SCAN took the lowest of 3 such stacks, tried 14 local disturbances on it (none of the last round lowered it by over 0.06 eV), and relaxed its atoms and period. It is one model, and a real interface has many structures.", "method": "Plane-wave PAW DFT, with waves that fade out about a cutoff of 510 eV and end at 561, a shifted 2×2×1 k-mesh and 0.2 eV of Gaussian smearing, extrapolated to none. The meta-GGA r²SCAN relaxed all the atoms. The screened hybrid HSE06, the meta-GGA LAK and the GGA PBEsol are single points on its structures. Each functional's last run had a search for lower electronic states, and a free spin unless a note says otherwise. A hybrid gives the oxide the widest gap of these, and is the least suited to the metal. The learned potential PET-MAD relaxed 11 starts at this site. r²SCAN relaxed 1 of the resulting forms. Before r²SCAN's lowest form was chosen, another learned potential relaxed 64 distortions of the best so far, and r²SCAN relaxed 3 of the new forms that it gave. The lattice is the clean stack's. Every formation energy includes r²SCAN's step to a 4×4×1 mesh, which is −0.02 eV. The oxide's band edges are its bulk's in the same functional, lined up by the potential at its inner atoms. The cell is neutral, so any charge on the defect comes from the electrodes, whose Fermi level sets it. Every value is for this cell's 9.4 × 10¹³ defects per cm², with no correction to a lone defect. Inside the oxide that density favours smaller charges, lowers a positive defect's levels and raises a negative one's. No value has vibrations or temperature.", "known_errors": "Against 10 measured barriers for electrons, in stacks with stoichiometric interfaces, HSE06 was 1.34 eV off on average (42% of their size), mostly too low. That failed our check, as it did no better between like cases than predicting no change. Against 8 measured barriers for electrons, in stacks with oxidised interfaces, HSE06 was 0.80 eV off on average (25% of their size), mostly too low. That failed our check, as it did no better between like cases than predicting no change. A defect's shift of the barrier had the measured sign in 9 of 9 cases in HSE06, as a median over sites, though 7 of those medians were under 0.1 eV. No formation energy or size of a shift was checked. Where this model's barriers differ from a real gate's, a defect inside the oxide can take another charge there, and its energy differs by about its charge times that. In r²SCAN, doubling the cell's area (at one k-point) lowered the formation energies of charged defects inside the oxide by 0.07 to 0.21 eV in HfO₂ (four cases, averaging 3.5% of their mean size) and by 0.4 to 0.5 eV in SiO₂ (three, 23%). It moved two in amorphous Al₂O₃ by −0.1 and +0.7 eV, the second of which had rebuilt the small cell's glass, and two at an interface by up to 0.06 eV. A harder search, from other random starts, agreed within 0.02 eV in 22 of 23 sampled cases, and lowered one O vacancy in a glass by 1.4 eV (23%). Both used only PET-MAD. Further starts from another learned potential lowered 5 of 50 cases by over 0.1 eV, by a median of 0.4 eV (19%) and up to 4.8, and the method says whether this case had those. No search annealed, so a lower form can still be missed, above all in a glass.", "conventions": "A formation energy exchanges atoms with O₂ molecules. Edges and peaks count from the Fermi level, and the near atoms' places from the defect, with z rising through the oxide from interface 1 to 2. The barrier runs from the Fermi level to the oxide's conduction edge. The bands' shift fades towards a far electrode because the two are shorted. The barrier's shift follows that of the bands back to the nearer interface, and a positive one raises the electrode's effective work function. A peak is one in the density of Kohn–Sham states on the oxide's atoms near the defect, between −5 and +2.8 eV, and isn't a charge transition level. An orbital of both spins that lay wholly on those atoms would count as two states. The energy of moving this site's O atom elsewhere is the vacancy's formation energy plus that of the O in its new place, in a separate cell with r²SCAN's structure, so the two don't interact. A negative scavenging energy means that the electrode's interior would take it. An O that is added at the interface often takes another's site and pushes that one along it or into the oxide, so its energy depends on this model's structure.", "the_site_in_the_clean_stack_in_r²SCAN": [{"atom": "O79", "bonds_angstrom": ["Hf 2.11", "Mo 2.15", "Hf 2.15", "Mo 2.18"], "bader_charge": -1.32}], "formation_energy_eV": {"HSE06": 4.55, "LAK": 4.64, "r²SCAN": 4.78, "PBEsol": 4.61}, "scavenging_energies_eV": {"between the electrode's inner atoms": {"HSE06": 4.07, "LAK": 4.03, "r²SCAN": 4.0, "PBEsol": 3.74}}, "moving_its_O_to_the_nearer_interface_eV": {"HSE06": 0.14, "LAK": 0.0, "r²SCAN": 0.09, "PBEsol": 0.13}, "electron_barrier_of_the_clean_interface_eV": {"HSE06": 1.49, "LAK": 1.26, "r²SCAN": 1.12, "PBEsol": 0.87}, "shift_of_that_barrier_eV": {"HSE06": 0.04, "LAK": 0.04, "r²SCAN": 0.04, "PBEsol": 0.03}, "agreement_of_the_functionals": {"formation_energy": "the same sign in all, with a spread of 0.23 eV, or 5% of its mean size", "shift_of_the_barrier": "the same sign in all, with a spread of 0.01 eV"}, "relaxed_structure": {"r²SCAN": {"bonds_angstrom": {"Hf84": {"O80": 2.04, "O92": 2.05, "O100": 2.12, "O97": 2.17, "Mo61": 2.87, "Mo65": 3.3}, "Mo61": {"Mo49": 2.62, "Mo67": 2.67, "Mo46": 2.67, "Mo73": 2.72, "Mo62": 2.73, "Mo64": 2.73, "Hf84": 2.87, "Mo47": 3.07, "Mo48": 3.1, "Mo72": 3.13, "Mo65": 3.17}, "Hf91": {"O107": 2.08, "O78": 2.08, "O97": 2.12, "O83": 2.14, "O95": 2.16, "O101": 2.36}, "Mo62": {"O83": 2.22, "Mo65": 2.65, "Mo50": 2.66, "Mo63": 2.68, "Mo61": 2.73, "Mo47": 2.86, "Mo74": 3.02, "Mo49": 3.16, "Mo59": 3.18, "Mo66": 3.21, "Mo73": 3.3}}, "distances_across_the_vacancy_angstrom": {"Mo61–Mo62": {"now": 2.73, "clean": 2.8}, "Hf84–Mo61": {"now": 2.87, "clean": 2.96}, "Hf91–Mo62": {"now": 3.08, "clean": 3.2}, "Hf84–Hf91": {"now": 3.6, "clean": 3.49}, "Hf84–Mo62": {"now": 3.71, "clean": 3.74}, "Mo61–Hf91": {"now": 4.16, "clean": 4.24}}, "largest_move_of_a_host_atom_angstrom": {"within 5 Å": 0.24, "beyond": 0.07}, "near_atoms_angstrom": {"Mo61": [-0.43, -1.19, -1.65], "Hf84": [-1.62, -0.96, 0.95], "Mo62": [-0.32, 1.53, -1.48], "Hf91": [1.12, 1.36, 1.25], "O97": [-0.18, 0.01, 2.24], "Mo73": [2.22, -0.57, -1.56], "O78": [2.69, 0.71, 0.05], "O83": [-0.14, 2.82, 0.32], "O81": [2.24, -2.02, 0.19], "Mo65": [-2.87, 0.83, -1.52], "O101": [2.5, -0.09, 2.5], "O92": [-1.27, -2.75, 1.89], "O100": [-2.81, -0.02, 2.43], "Mo74": [2.64, 2.12, -1.59], "O107": [0.36, 2.39, 2.89], "O80": [-3.27, -2.06, 0.47], "O94": [-2.4, 2.38, 1.95], "Mo64": [-3.08, -1.83, -1.55], "Mo47": [1.08, 0.48, -3.74], "Mo72": [1.92, -3.26, -1.54], "Mo49": [-1.64, -0.21, -3.76], "Mo67": [-0.62, -3.85, -1.58], "O95": [2.84, 2.37, 2.07], "Mo63": [0.21, 4.16, -1.42], "Mo46": [0.82, -2.22, -3.78], "Mo50": [-1.36, 2.49, -3.73], "Mo66": [-2.81, 3.54, -1.71], "Mo59": [1.29, 3.16, -3.68], "Mo48": [-1.89, -2.92, -3.77]}}}, "other_minima_without_the_electronic_search": {"r²SCAN": [{"eV_higher": 0.28}, {"eV_higher": 0.33}]}, "electrons": {"HSE06": {"oxide_edges_nearest_the_defect_in_the_clean_stack_eV": {"valence": -4.2, "conduction": 1.49}, "those_edges_as_the_layer_of_defects_shifts_them_eV": {"valence": -4.15, "conduction": 1.53}, "peaks_that_it_adds_in_that_gap": "none found", "bader_electrons_gained_by_the_electrode": 0.96, "bader_charges": {"Hf84": 2.25, "Mo61": -0.32, "Hf91": 2.56, "Mo62": 0.01}, "their_changes_from_the_clean_stack": {"Hf84": -0.2, "Mo61": -0.37, "Hf91": -0.17, "Mo62": -0.41}, "spin_on_the_near_atoms_muB": 0.0, "shift_of_the_oxide's_bands_eV_by_distance_from_that_interface": {"5 Å": 0.04, "8 Å": 0.02, "11 Å": 0.02, "14 Å": 0.01, "17 Å": 0.01}}, "LAK": {"oxide_edges_nearest_the_defect_in_the_clean_stack_eV": {"valence": -3.54, "conduction": 1.26}, "those_edges_as_the_layer_of_defects_shifts_them_eV": {"valence": -3.5, "conduction": 1.31}, "peaks_that_it_adds_in_that_gap": "none found", "bader_electrons_gained_by_the_electrode": 1.0, "bader_charges": {"Hf84": 2.26, "Mo61": -0.32, "Hf91": 2.57, "Mo62": -0.01}, "their_changes_from_the_clean_stack": {"Hf84": -0.2, "Mo61": -0.38, "Hf91": -0.17, "Mo62": -0.42}, "spin_on_the_near_atoms_muB": 0.0, "shift_of_the_oxide's_bands_eV_by_distance_from_that_interface": {"5 Å": 0.04, "8 Å": 0.02, "11 Å": 0.02, "14 Å": 0.01, "17 Å": 0.01}}, "r²SCAN": {"oxide_edges_nearest_the_defect_in_the_clean_stack_eV": {"valence": -3.47, "conduction": 1.12}, "those_edges_as_the_layer_of_defects_shifts_them_eV": {"valence": -3.43, "conduction": 1.15}, "peaks_that_it_adds_in_that_gap": "none found", "bader_electrons_gained_by_the_electrode": 0.95, "bader_charges": {"Hf84": 2.19, "Mo61": -0.3, "Hf91": 2.51, "Mo62": 0.01}, "their_changes_from_the_clean_stack": {"Hf84": -0.2, "Mo61": -0.37, "Hf91": -0.17, "Mo62": -0.41}, "spin_on_the_near_atoms_muB": 0.0, "shift_of_the_oxide's_bands_eV_by_distance_from_that_interface": {"5 Å": 0.04, "8 Å": 0.02, "11 Å": 0.02, "14 Å": 0.01, "17 Å": 0.0}}, "PBEsol": {"oxide_edges_nearest_the_defect_in_the_clean_stack_eV": {"valence": -3.1, "conduction": 0.87}, "those_edges_as_the_layer_of_defects_shifts_them_eV": {"valence": -3.07, "conduction": 0.91}, "peaks_that_it_adds_in_that_gap": "none found", "bader_electrons_gained_by_the_electrode": 0.86, "bader_charges": {"Hf84": 2.07, "Mo61": -0.27, "Hf91": 2.39, "Mo62": 0.04}, "their_changes_from_the_clean_stack": {"Hf84": -0.21, "Mo61": -0.35, "Hf91": -0.18, "Mo62": -0.38}, "spin_on_the_near_atoms_muB": 0.0, "shift_of_the_oxide's_bands_eV_by_distance_from_that_interface": {"5 Å": 0.03, "8 Å": 0.02, "11 Å": 0.02, "14 Å": 0.01, "17 Å": 0.0}}}, "run_times": ["search of the defect's forms with the learned potential PET-MAD, 3 runs (242 to 244 atoms): 125 to 346 s each on 16 vCPUs (AMD EPYC, Intel Xeon).", "relaxation with r²SCAN, 20 runs (242 to 244 atoms): 127 to 1,150 s each on 16 vCPUs (AMD EPYC, Intel Xeon).", "single point with r²SCAN, 8 runs (242 to 244 atoms): 264 to 1,112 s each on 32 vCPUs (AMD EPYC).", "relaxations with a learned potential, and not DFT, 3 runs (242 to 244 atoms): 8 to 18 s each on one shared H100.", "single point with HSE06, 3 runs (242 to 244 atoms): 222 to 272 s each on one H200.", "single point with LAK, 4 runs (242 to 244 atoms): 887 to 2,027 s each on 32 vCPUs (AMD EPYC).", "single point with PBEsol, 4 runs (242 to 244 atoms): 430 to 712 s each on 32 vCPUs (AMD EPYC).", "survey of an interstitial's places with the learned potential PET-MAD, 2 runs (244 atoms): 65 to 166 s each on 16 vCPUs (AMD EPYC, Intel Xeon).", "single point with HSE06 (244 atoms): 267 s on one H100."]}